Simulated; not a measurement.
{"material": "amorphous B₆₅H₃₅ at 1.476 g/cm³", "family": "covalent amorphous films", "design": {"base": "B", "second": "H", "second_percent": 35, "third": null, "third_percent": 0, "fourth": null, "fourth_percent": 0, "packing": 74}, "nominal_atomic_percent": {"B": 65.0, "H": 35.0}, "method": "One cell of this glass, which learned potentials quenched from the melt and DFT then relaxed. One cell's values scatter about the glass's. Springs hindered gas molecules from forming while it was hot, and where there is Si they also hinder any O from bonding to C or H. The density is an input. So fast a quench leaves far more dangling bonds than a real film has, and the composition may really crystallise or unmix. VASP then calculated the cells in r²SCAN+rVV10 at one k-point, without spin. A cell counts as relaxed if no force is over 0.15 eV/Å. A learned potential proposes how the ions follow a strain or a field, and directions in which it slides are pinned. That can leave one cell's modulus a fifth too high. The moduli are Voigt's averages, an upper bound. Neighbours are counted within 0.4 Å of the sum of their covalent radii but not across four-membered rings, and their means are over the atoms other than hydrogen. The mean bond length averages each kind of bond's median, and leaves out bonds to hydrogen. The formation energy is from the elements' crystals and molecules, whose runs had their own cutoff and k-meshes, with no correction. The electrons' responses are plain r²SCAN's. The spectrum is of independent electrons on a finer mesh, with the empty bands raised by HSE06's shift. The index is at 633 nm, from ε∞ in a finite field, with that spectrum's dispersion. A defect's absorption can pull a cell's index below √ε∞.", "check_against_measurements": {"summary": "Against measurements on deposited films, at their measured densities, this method's mean error, and its root-mean-square error in a change, were: Young's modulus 15% high and 31% (9 cases, and 4 with no value); index 31% high and 76% (10 cases, and 7 with no value); dielectric constant κ 4% low and 23% (13 cases, and 1 with no value). Over amorphous materials of all sorts, they were 1% high and 2% for 50 bond lengths, and 1% high and 13% for 53 coordination numbers. The index did no better than predicting no change. No formation energy or thermal conductivity was compared.", "properties": {"Young's modulus": {"bar": "missed, with an error in a change of 31%, against a bar of 22% and 143% for predicting no change", "least_change_taken_as_resolved": "37%"}, "dielectric constant κ": {"bar": "missed, with an error in a change of 23%, against a bar of 15% and 40% for predicting no change", "least_change_taken_as_resolved": "27%"}, "mean bond length": {"bar": "missed, with an error in a change of 2.7% among films, against a bar of 2% and 22% for predicting no change", "least_change_taken_as_resolved": "4%"}, "mean coordination number": {"bar": "missed, with an error in a change of 13% (15% among films), against a bar of 10% and 69% for predicting no change", "least_change_taken_as_resolved": "17%"}}, "failed": {"refractive index": "an error in a change of 76%, against a bar of 3.5% and 18% for predicting no change"}}, "atoms_in_the_cell": {"B": 86, "H": 46}, "density_g_per_cm3": 1.476, "youngs_modulus_gpa": 86.422, "mean_coordination": 5.895, "mean_bond_length_angstrom": 1.786, "formation_energy_ev_per_atom": 0.091, "pressure_gpa": -1.287, "bulk_modulus_gpa": 44.388, "shear_modulus_gpa": 36.76, "hse06_gap_between_levels_at_gamma_ev": 0.368, "failures": ["It gave no response to a field. Its gap in r²SCAN is under 0.25 eV, which is too narrow for a finite field."], "structure_from_the_learned_potential": {"cubic_cell_side_angstrom": 10.317, "positions_angstrom": {"B": [[8.051, 5.609, 7.447], [9.546, 0.351, 0.962], [1.054, 6.728, 9.604], [5.579, 0.004, 2.431], [4.552, 9.222, 1.217], [6.608, 4.849, 8.306], [9.901, 2.495, 6.302], [8.17, 8.795, 2.88], [1.875, 5.952, 3.161], [4.233, 7.327, 6.187], [0.025, 5.808, 3.196], [2.392, 4.496, 0.8], [7.294, 1.949, 4.857], [6.39, 9.671, 6.364], [0.515, 5.519, 0.374], [0.306, 1.04, 5.871], [9.917, 0.673, 9.604], [8.061, 9.691, 1.266], [4.479, 5.659, 5.715], [2.078, 0.071, 2.196], [1.271, 1.106, 9.385], [8.602, 3.216, 5.635], [9.546, 4.361, 0.828], [8.324, 10.034, 4.139], [9.527, 5.948, 1.628], [6.007, 3.534, 7.235], [5.799, 5.103, 9.829], [7.745, 0.028, 7.439], [0.366, 0.06, 2.391], [0.761, 6.633, 1.85], [4.308, 7.643, 7.936], [9.529, 9.232, 1.914], [6.598, 6.514, 7.504], [6.585, 5.383, 4.914], [2.686, 1.765, 1.801], [1.7, 3.195, 1.782], [5.76, 0.707, 5.263], [0.875, 4.133, 3.194], [1.719, 2.267, 8.109], [8.617, 1.282, 8.482], [8.211, 1.326, 3.436], [3.848, 5.993, 7.351], [4.206, 3.287, 10.1], [9.463, 4.471, 2.586], [3.916, 0.068, 10.188], [9.031, 2.761, 7.813], [3.07, 8.806, 2.28], [5.833, 6.653, 5.895], [8.117, 1.174, 1.663], [5.341, 5.164, 7.095], [4.671, 0.326, 3.853], [0.723, 3.641, 0.345], [0.196, 9.976, 6.846], [3.097, 9.772, 3.722], [3.916, 1.759, 0.551], [5.2, 0.617, 0.876], [9.366, 10.13, 8.135], [1.798, 7.968, 0.322], [1.297, 2.342, 6.449], [5.915, 7.681, 8.551], [9.81, 0.611, 3.787], [6.955, 3.401, 5.809], [4.573, 9.045, 3.091], [2.419, 0.783, 0.342], [10.317, 3.117, 1.891], [2.613, 4.387, 2.598], [1.632, 0.68, 7.208], [7.587, 0.317, 5.694], [7.273, 0.008, 2.698], [7.764, 3.848, 7.341], [3.186, 5.82, 1.847], [9.803, 9.193, 3.573], [9.11, 0.943, 6.767], [0.722, 9.998, 8.498], [9.684, 1.584, 2.316], [7.929, 4.839, 5.848], [2.071, 6.299, 0.607], [4.58, 1.587, 2.317], [0.393, 3.325, 7.649], [5.138, 6.128, 8.603], [3.123, 1.149, 3.356], [0.518, 2.636, 9.275], [2.281, 7.328, 1.998], [2.695, 9.391, 0.706], [5.737, 8.13, 6.884], [5.624, 2.459, 5.33]], "H": [[3.44, 8.29, 8.417], [2.788, 5.517, 7.599], [4.112, 3.355, 8.933], [0.571, 7.884, 10.112], [8.567, 6.589, 1.368], [5.134, 8.083, 3.512], [1.148, 6.818, 8.432], [5.118, 8.288, 0.748], [8.607, 4.115, 0.144], [2.097, 2.811, 5.72], [8.364, 9.263, 8.031], [0.161, 8.472, 4.21], [7.463, 9.232, 0.361], [5.176, 2.587, 2.593], [2.45, 9.391, 4.64], [0.937, 3.653, 4.277], [4.694, 2.971, 4.822], [2.64, 1.893, 4.145], [4.179, 10.168, 9.051], [6.298, 5.141, 3.796], [7.557, 1.991, 1.006], [2.671, 0.195, 6.898], [2.798, 2.716, 8.251], [7.65, 7.743, 3.016], [3.926, 5.056, 4.874], [1.289, 9.007, 8.743], [0.48, 0.923, 4.613], [8.493, 4.151, 3.183], [8.997, 4.525, 5.233], [3.478, 3.928, 3.257], [5.48, 2.665, 7.843], [2.159, 6.34, 4.243], [6.446, 8.25, 9.432], [5.214, 4.007, 0.191], [4.361, 5.97, 1.89], [0.185, 8.942, 6.27], [10.008, 6.34, 4.201], [3.161, 4.202, 10.141], [7.334, 0.916, 8.472], [6.175, 0.838, 0.245], [0.516, 4.505, 7.542], [6.366, 5.528, 0.464], [3.495, 7.972, 5.531], [6.703, 6.749, 4.954], [9.073, 5.956, 7.938], [5.219, 1.457, 6.2]]}}, "structure_relaxed_by_dft": {"cubic_cell_side_angstrom": 10.317, "positions_angstrom": {"B": [[8.043, 5.598, 7.459], [9.547, 0.391, 0.917], [1.012, 6.776, 9.584], [5.575, 10.317, 2.454], [4.559, 9.213, 1.246], [6.585, 4.877, 8.329], [9.792, 2.335, 6.414], [8.168, 8.832, 2.798], [1.86, 5.915, 3.212], [4.19, 7.315, 6.173], [10.274, 5.907, 3.17], [2.372, 4.528, 0.83], [7.244, 1.942, 4.902], [6.469, 9.551, 6.325], [0.568, 5.515, 0.345], [0.3, 0.975, 5.818], [10.004, 0.663, 9.574], [8.065, 9.757, 1.222], [4.399, 5.654, 5.751], [2.057, 0.091, 2.209], [1.339, 1.12, 9.437], [8.562, 3.084, 5.602], [9.572, 4.359, 0.791], [8.29, 10.025, 4.089], [9.52, 5.961, 1.567], [5.992, 3.529, 7.316], [5.771, 5.141, 9.853], [7.817, 10.206, 7.347], [0.353, 0.081, 2.359], [0.759, 6.613, 1.845], [4.276, 7.687, 7.913], [9.539, 9.249, 1.839], [6.568, 6.537, 7.533], [6.539, 5.291, 5.005], [2.699, 1.801, 1.819], [1.725, 3.197, 1.816], [5.796, 0.669, 5.223], [0.846, 4.221, 3.208], [1.775, 2.227, 8.07], [8.723, 1.24, 8.283], [8.208, 1.364, 3.407], [3.803, 5.998, 7.369], [4.243, 3.323, 10.134], [9.424, 4.518, 2.552], [3.934, 0.032, 10.217], [9.039, 2.823, 8.037], [3.024, 8.815, 2.32], [5.79, 6.613, 5.897], [8.11, 1.212, 1.615], [5.32, 5.176, 7.139], [4.659, 0.357, 3.861], [0.773, 3.634, 0.358], [0.333, 9.851, 6.81], [3.042, 9.798, 3.729], [3.938, 1.807, 0.602], [5.204, 0.641, 0.87], [9.463, 10.042, 8.113], [1.836, 8.027, 0.128], [1.238, 2.297, 6.456], [5.869, 7.689, 8.55], [9.793, 0.629, 3.774], [6.963, 3.319, 5.945], [4.55, 9.045, 3.092], [2.395, 0.776, 0.411], [10.308, 3.165, 1.904], [2.613, 4.408, 2.653], [1.689, 0.659, 7.071], [7.612, 0.306, 5.636], [7.251, 0.039, 2.646], [7.788, 3.86, 7.516], [3.18, 5.858, 1.886], [9.792, 9.222, 3.513], [9.191, 0.622, 6.631], [0.89, 10.033, 8.439], [9.677, 1.63, 2.298], [7.93, 4.733, 5.899], [2.017, 6.342, 0.651], [4.593, 1.592, 2.369], [0.366, 3.297, 7.661], [5.083, 6.159, 8.641], [3.122, 1.187, 3.403], [0.585, 2.645, 9.295], [2.285, 7.329, 2.024], [2.724, 9.379, 0.704], [5.721, 8.094, 6.855], [5.589, 2.423, 5.451]], "H": [[3.407, 8.375, 8.328], [2.743, 5.515, 7.611], [4.107, 3.414, 8.968], [0.534, 7.954, 10.143], [8.637, 6.661, 1.196], [5.083, 8.092, 3.564], [1.066, 6.875, 8.406], [5.128, 8.276, 0.786], [8.64, 4.14, 0.086], [1.96, 2.867, 5.712], [8.461, 9.186, 8.138], [0.155, 8.493, 4.144], [7.464, 9.288, 0.316], [5.2, 2.587, 2.629], [2.397, 9.428, 4.651], [0.861, 3.81, 4.326], [4.631, 2.94, 4.998], [2.623, 1.939, 4.171], [4.172, 10.189, 9.067], [6.235, 4.968, 3.902], [7.536, 2.023, 0.965], [2.757, 0.243, 6.751], [2.85, 2.707, 8.114], [7.656, 7.765, 2.906], [3.861, 5.007, 4.933], [1.477, 9.052, 8.721], [0.498, 0.991, 4.544], [8.437, 4.232, 3.145], [8.992, 4.413, 5.256], [3.504, 3.94, 3.275], [5.431, 2.659, 7.899], [2.126, 6.373, 4.273], [6.374, 8.336, 9.396], [5.251, 4.002, 0.247], [4.362, 5.961, 1.954], [0.447, 8.776, 6.318], [9.911, 6.473, 4.143], [3.193, 4.267, 10.219], [7.377, 0.786, 8.245], [6.183, 0.844, 0.247], [0.492, 4.462, 7.444], [6.292, 5.533, 0.54], [3.46, 7.956, 5.497], [6.66, 6.677, 4.965], [9.068, 5.984, 7.927], [5.236, 1.358, 6.21]]}}, "run_times": ["melt and quenches on learned NEPs in LAMMPS, and an anneal on PET-MAD-S 1.6, 6 runs (132 to 134 atoms): 5,467 to 5,617 s each on 4 vCPUs (AMD EPYC).", "r²SCAN+rVV10 relaxation in VASP, 4 runs (132 to 134 atoms): 661 to 1,937 s each on 16 vCPUs (AMD EPYC).", "r²SCAN response to a field in VASP, with no result: 69 s on 16 vCPUs (AMD EPYC).", "r²SCAN+rVV10 elastic constants in VASP, 4 runs (132 to 134 atoms): 554 to 1,922 s each on 16 vCPUs (AMD EPYC, Intel Xeon).", "HSE06 levels in VASP, 3 runs (132 to 134 atoms): 66 to 85 s each on 16 vCPUs (AMD EPYC).", "r²SCAN optical spectrum in VASP, 3 runs (132 to 134 atoms): 284 to 388 s each on 16 vCPUs (AMD EPYC).", "r²SCAN response to a field in VASP, 2 runs (134 atoms): 409 to 644 s each on 16 vCPUs (AMD EPYC, Intel Xeon).", "r²SCAN+rVV10 force constants in VASP (134 atoms): 556 s on 16 vCPUs (Intel Xeon).", "r²SCAN+rVV10 force constants in VASP, with no result: 535 s on 16 vCPUs (AMD EPYC)."]}